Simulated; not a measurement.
{"formula": "CsBiGeS4", "space_group": "P2_1/c", "property": "refractive index and optical absorption", "method": {"name": "r²SCAN+rVV10 by independent particles, moved to HSE06's gap, without excitons, local fields, phonons or spin–orbit coupling", "program": "dft", "known_error": "In our tests on 54 crystals with direct gaps over 1.2 eV, it missed the refractive index measured below the gap by 3% on average, while Abbe numbers were about a quarter too high, and absorption near the edge was often only half the measured."}, "notes": ["If p, d or f levels of Bi form a band edge, spin–orbit coupling mixes them, which can brighten a weak or forbidden transition, though not one that parity forbids, and can shrink the spread between polarisations.", "The onsets share the error of HSE06's gap. In our tests on 56 compounds of Tl, Pb or Bi, HSE06 without spin–orbit coupling missed the measured gap by 0.5 eV on average, and was usually too wide.", "Coordinates of k are in the reciprocal axes of the conventional cell.", "The remaining notes are on the crystal's structure and ground state.", "Without spin–orbit coupling, the gap in r²SCAN+rVV10 of a compound of Pb, Bi or Po can be far wider than the real one, as it is in PbTe and Bi₂Te₃.", "With spin–orbit coupling a gap in r²SCAN+rVV10 is usually too narrow, so it needn't be nearer the real one than the gap without."], "caution": "Some of these results are doubtful; see the notes after them.", "structure": {"cell": {"a": 6.543, "b": 6.847, "c": 18.995, "beta": 111.41}, "sites": [["Cs", "4e", 0.2103, 0.2523, 0.4667], ["Bi", "4e", 0.3166, 0.7054, 0.2766], ["Ge", "4e", 0.1228, 0.2267, 0.6621], ["S", "4e", 0.1471, 0.1689, 0.7806], ["S", "4e", 0.2267, 0.7547, 0.4096], ["S", "4e", 0.3127, 0.5157, 0.1402], ["S", "4e", 0.3007, 0.008, 0.1496]], "relaxed_in": "r²SCAN+rVV10", "starting_structure": "a measured one from the Crystallography Open Database"}, "values": {"refractive_index_at_long_wavelengths": 2.47, "electronic_permittivity": 6.12, "refractive_index_at_589_nm": 2.66, "refractive_index_at_589_nm_by_polarisation": {"nearly perpendicular to the ab plane": 2.55, "along b": 2.7, "at 10° from a": 2.73}, "birefringence_at_long_wavelengths": 0.124, "birefringence_at_589_nm": 0.18, "abbe_number": 9.4, "onset_of_direct_absorption_at_1_per_μm_eV": 2.9, "onset_above_band_gap_eV": 0.32, "onset_of_direct_absorption_at_10_per_μm_eV": 3.43, "direct_absorption_at_589_nm_per_μm": 0, "efficiency_of_an_ideal_solar_cell_0.5_μm_thick_by_direct_absorption_percent": 5.4}, "ground_state": {"method": "r²SCAN+rVV10", "program": "dft", "energy_above_hull_meV_per_atom": 0, "magnetic_order": "none"}, "notes_on_the_results": {"notes": ["Every transition is moved up by 0.52 eV, which makes the least direct gap 2.76 eV, as in HSE06. The band gap in HSE06 is 2.58 eV, and without phonons nothing is absorbed between the two.", "The transition across r²SCAN+rVV10's least direct gap, at the zone-boundary point k = (0.5, 0, −1), is weak: its Kane energy 2|p|²/m is 0.20 eV, as a mean over polarisations. That is summed over the 2 transitions within about 0.03 eV of the lowest. The first transition at that point whose mean Kane energy is 1 eV or more lies 0.88 eV higher.", "Some polarisation reaches 1 per μm at 2.81 eV, and at 3.35 eV all of them do, a spread of 0.54 eV. The first polarisation lies along b and the last at 5° from c, 90° apart.", "Up to 10 eV, the mean ε₂, smoothed, has a peak of 9.8 at 4.4 eV.", "Sunlight (AM1.5G) offers 5.3 mA/cm² above the band gap of 2.58 eV, of which a film 500 nm thick on a mirror, with no reflection at its front, absorbs 2.6 by direct transitions. With only the radiative loss of a perfect absorber with that gap, a film's efficiency would be 5.4%.", "Spin–orbit coupling, which is left out, narrows the least direct gap by 0.40 eV, and may move the onsets by as much. The Abbe number would be lower, with the edge so near to blue light. A solar cell's efficiency could be far from this one."]}, "run_times": {"this_property": ["HSE06 single point with band energies (28 atoms, 12 k-points, bands at 7 k-points): 35 s on 32 vCPUs (AMD EPYC).", "r²SCAN+rVV10 single point with independent-particle optics, 2 runs (28 atoms, 24 k-points): 17 s (1 k-point for the optics, 51 empty bands) and 8.8 min (140 empty bands) on 16 vCPUs (AMD EPYC).", "Together these used 2.7 vCPU-hours."]}}